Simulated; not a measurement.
{"formula": "FeNp2N3", "space_group": "Immm", "property": "band gap", "method": {"name": "HSE06, without phonons or spin–orbit coupling", "program": "dft", "known_error": "In our tests HSE06 left no gap in two magnets that are measured to have one of about 1 eV or more."}, "notes": ["The calculation keeps the crystal's symmetry, so it could miss a gap that needs orbitals or charges to order, or atoms to pair.", "The remaining notes are on the crystal's structure and ground state.", "A partly filled 5f shell has several states in r²SCAN, and a calculation can end in one that is up to 0.1 eV per atom above the lowest, with another gap and another ranking of the magnetic orders. In our tests, r²SCAN's volumes for metals with moments on uranium, plutonium or americium ran from 6% too small to 15% too large.", "The ground state's moments on neptunium are the spins alone, without the orbital moments that spin–orbit coupling brings. The real moments on neptunium, and their order, may be quite different, and in many such metals they vanish.", "DFT can miss strong correlation in the 5f bands of neptunium, so the real states at the Fermi level may be quite different.", "r²SCAN can give a metal moments that are too large, or that the real one lacks, and can choose the wrong order.", "r²SCAN puts the magnetic metals Cr, Fe and Co too low in energy beside many of their compounds, so this crystal's energy above the hull may be too high."], "structure": {"cell": {"a": 3.406, "b": 3.74, "c": 12.194}, "sites": [["Fe", "2a", 0, 0, 0], ["Np", "4i", 0, 0, 0.3553], ["N", "2d", 0.5, 0, 0.5], ["N", "4i", 0, 0, 0.1653]], "relaxed_in": "r²SCAN", "starting_structure": "a guess, made by putting other elements into another crystal's structure, and relaxing or resizing it with learned potentials"}, "values": {"band_gap_eV": 0.0}, "ground_state": {"method": "r²SCAN", "program": "dft", "energy_above_hull_meV_per_atom": 32, "band_gap_eV": 0.0, "band_gap_with_spin_orbit_eV": 0.0, "magnetic_order": "ferrimagnetic"}, "notes_on_the_results": {"notes": ["Neither spin has a gap at the Fermi level in HSE06."]}, "run_times": {"this_property": ["HSE06 single point with band energies, 4 runs (6 atoms, 243 k-points, spin-polarised): from 6.7 min to 15 min (both of those: bands at 13 k-points) on 16 vCPUs (Intel Xeon), summing to 44 min.", "PBEsol+U single point, 4 runs (6 atoms, 40 k-points, spin-polarised): 6 to 51 s each on 4 vCPUs (Intel Xeon), summing to 92 s.", "PBEsol+U search for the lowest filling of the orbitals (6 atoms, 40 k-points, spin-polarised, light settings): 84 s on 4 vCPUs (Intel Xeon).", "Together these used 12 vCPU-hours."]}}